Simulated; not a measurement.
{"formula": "RbHfF5", "space_group": "Cmce", "property": "elastic stiffness", "method": {"name": "r²SCAN, from the stresses under strains of about 1% with the atoms relaxed, at 0 K", "program": "dft", "known_error": "In our tests of r²SCAN on semiconductors and insulators without moments, the bulk modulus was typically 6% from the measured one (167 crystals), and the shear modulus 4%, mostly too high (57)."}, "notes": ["The constants are the independent ones, in Voigt's notation, with x along a and y in the plane of a and b.", "The values leave out spin–orbit coupling.", "The remaining notes are on the crystal's structure and ground state.", "The gap of a halide in r²SCAN is typically 25 to 35% too narrow, by our tests."], "structure": {"cell": {"a": 13.326, "b": 7.921, "c": 7.917}, "sites": [["Rb", "8d", 0.2033, 0, 0], ["Hf", "8f", 0, 0.1621, 0.3385], ["F", "8d", 0.4121, 0, 0], ["F", "8f", 0, 0.063, 0.7907], ["F", "8f", 0, 0.2096, 0.0643], ["F", "16g", 0.1443, 0.2142, 0.2895]], "relaxed_in": "r²SCAN", "starting_structure": "a measured one from the Crystallography Open Database"}, "values": {"bulk_modulus_GPa": null, "shear_modulus_GPa": null, "young_modulus_GPa": null, "poisson_ratio": null, "elastically_stable": null, "elastic_constants_GPa": {"C11": 76.9, "C12": 24.8, "C13": 23.4, "C22": 135, "C23": 58.4, "C33": 138, "C44": 68.6, "C55": 0.0, "C66": -0.1}, "density_g_per_cm3": 5.71}, "ground_state": {"method": "r²SCAN", "program": "dft", "energy_above_hull_meV_per_atom": 0, "magnetic_order": "none"}, "notes_on_the_results": {"notes": ["No moduli are given, since the strain ε₆ costs too little to tell whether the crystal is mechanically stable.", "The remaining notes are on the crystal's structure and ground state.", "The crystal's relaxation began in space group P2_1/c with 28 atoms in the primitive cell, and ended within 0.03 Å of the higher symmetry of space group Cmce."]}, "run_times": {"this_property": ["r²SCAN relaxation in a fixed cell for the elastic constants, 4 runs (28 atoms, 48 k-points): from 3 s (1 step) to 4 s (5 steps) on one H100 GPU, summing to 15 s.", "r²SCAN relaxation in a fixed cell for the elastic constants, 5 runs (28 atoms, 48 k-points): from 53 s (4 steps) to 3.0 min (5 steps) on 4 vCPUs (Intel Xeon), summing to 7.2 min.", "Together these used 29 vCPU-minutes and 15 s of an H100."]}}